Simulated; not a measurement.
{"formula": "C8H8Br2F2", "space_group": "P2_1/c", "property": "spin–orbit splittings at the band edges", "method": {"name": "r²SCAN with spin–orbit coupling", "program": "dft", "known_error": "In our tests on 11 semiconductors with no atom heavier than tellurium, r²SCAN's split-off energies were typically 5% under the measured ones (in Carrier and Wei, arXiv:cond-mat/0403409), while its gaps are usually too narrow, and its spin splittings have had only one test against measurement (Sakano et al., arXiv:1205.3005)."}, "notes": ["The bands, and so the gap, were made self-consistent with spin–orbit coupling, with no atom moved.", "The crystal has an inversion, which with time reversal keeps every level twofold, so no band's spins are split.", "The remaining notes are on the crystal's structure and ground state.", "In a crystal of molecules, the gap in r²SCAN+rVV10 was typically 35 to 45% narrower than by G₀W₀ in our tests."], "structure": {"cell": {"a": 6.103, "b": 6.289, "c": 11.881, "beta": 109.32}, "sites": [["C", "4e", 0.0881, 0.0297, 0.3977], ["C", "4e", 0.1032, 0.1343, 0.608], ["C", "4e", 0.1542, 0.5603, 0.1815], ["C", "4e", 0.1947, 0.1687, 0.5058], ["H", "4e", 0.0983, 0.2241, 0.159], ["H", "4e", 0.1673, 0.1648, 0.9785], ["H", "4e", 0.2045, 0.5167, 0.8499], ["H", "4e", 0.3828, 0.1435, 0.538], ["Br", "4e", 0.3481, 0.7184, 0.6534], ["F", "4e", 0.1996, 0.5376, 0.302]], "relaxed_in": "r²SCAN+rVV10", "starting_structure": "a measured one from the Crystallography Open Database"}, "values": {"r²SCAN_gap_without_the_coupling_eV": 5.08, "r²SCAN_gap_with_the_coupling_eV": 5.06, "valence_top_at": "Γ", "conduction_bottom_at": "Γ", "valence_spin_splitting_meV": 0, "valence_spin_splitting_coefficient_α_eV_Å": 0, "conduction_spin_splitting_meV": 0, "conduction_spin_splitting_coefficient_α_eV_Å": 0}, "ground_state": {"method": "r²SCAN+rVV10", "program": "dft", "energy_above_hull_meV_per_atom": 263, "magnetic_order": "none"}, "notes_on_the_results": {"notes": ["Without the coupling, neither edge is a threefold level that lies clear of the other bands, so no split-off energy is given.", "The remaining notes are on the crystal's structure and ground state.", "Its volume ends 7% smaller than in the measured structure from which it began. The calculation leaves out thermal and zero-point expansion."]}, "run_times": {"this_property": ["r²SCAN single point (40 atoms, 24 k-points): 11 s on 4 vCPUs (AMD EPYC).", "r²SCAN single point (40 atoms, 90 k-points): 11 s on 16 vCPUs (AMD EPYC).", "r²SCAN single point with band energies, 2 runs (40 atoms, 24 k-points): 6 s (bands at 6 k-points) and 14 s (bands at 72 k-points) on 16 vCPUs (AMD EPYC).", "r²SCAN+SOC single point with band energies (40 atoms, 24 k-points, with a search for the band edges over many further k-points): 12 s on 16 vCPUs (AMD EPYC).", "Together these used 12 vCPU-minutes."]}}